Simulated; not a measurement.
{"material": "Pd₅B₂ on AlGaN₂(0001)", "family": "contacts to nitride semiconductors", "design": {"semiconductor": "AlGaN2", "face": "(0001)", "contact": "Pd5B2"}, "name": "Pd₅B₂ on AlGaN₂(0001)", "semiconductor": "AlGaN2", "semiconductor_face": "(0001)", "contact": "Pd5B2", "contact_structure": "relaxed from COD 1525620", "contact_space_group": "C2/c", "spin": "none, so any magnetic order is left out", "terminating_element": null, "segregated_element": null, "method": "Periodic cells of alternating semiconductor and contact, each with two interfaces and its own orientation of the contact, which takes the strain. The learned potential PET-MAD chose each cell's endings and arrangement. Our DFT code then relaxed all but the semiconductor's middle in r²SCAN (PAW, 480 eV). A barrier joins r²SCAN's Fermi level to the bulk's HSE06 band edges through the electrostatic potential in that middle, with spin–orbit coupling in the valence edge. It is the named face's, and the interface energy is the mean of that face's and the opposite one's. The interface energy is against the bulk semiconductor and the strained contact, whose strain energy is the learned potential's, at the chemical potentials given, which are in the middle of any range that is left free, and against the pure element for any added atoms. That with no reservoir has each cell at the potentials that favour it least, of those that the two crystals allow with the difference between the two mixed elements held as given. A relaxation has settled once its forces are under 0.12 eV/Å and the next step promises under 0.03 eV, or once they are under 0.35 eV/Å and two steps have gained under 0.03 eV.", "check_against_measurements": {"summary": "This method failed its comparison with measurements on such contacts. Against published electron barriers of 13 contacts on GaN and AlN, it was 1.16 eV off (root mean square), though studies of n-type and p-type layers differ by more than that among themselves. Within one study, the difference between two contacts was 1.00 eV off, which is worse than the 0.42 eV of predicting none. AlGaN₂, BN, most compounds and interface energies are unchecked. That comparison came before the search was made to favour stoichiometric faces, and a rerun of most of its cases was still worse than predicting none. The calculated gaps of GaN and AlN are 3.15 and 5.61 eV, against a measured 3.43 (Liu et al., MRS Proceedings) and 6.02 (Physical Review B 82, 075208, 2010). So these values are this method's, and aren't known to be a real contact's.", "properties": {}}, "notes": ["across this face the ordered alloy is a stack of pure planes, and each face is tried with only three of its four endings, so which parent compound's layer the contact meets, and a surplus of up to a plane, needn't be a preference", "on this polar face the barrier is rough, as the potential's slope in the semiconductor's middle is followed in a straight line to the face", "every interface is clean and at 0 K; the search lets the outer 3 to 4 Å of each crystal mix, which for a reactive metal can take up most or all of the contact, as that may be only 11 Å thick", "the search is short and can miss the lowest arrangement, and the barriers have no image lowering or band bending", "the k-mesh is shifted to leave out the zone's centre, so states at a band's very edge aren't sampled; a negative barrier means that the Fermi level lies in the band, and its size is rough", "VASP supplied the band edges' small steps from the k-mesh to the true extrema, and the spin–orbit shift", "the two mixed elements' chemical potentials differ as the energies of formation of AlN and GaN do, or as nearly as the contact allows", "in choosing the cells, any more or less N than a stoichiometric face has was priced at whichever end of the semiconductor's range of chemical potentials favours it least", "AlGaN₂ is an ordered crystal, which stands for the alloy with equal parts", "the search could add or remove outer atoms, so the element that meets the contact needn't be the one that usually ends this face"], "electron_barrier_eV": 2.07, "hole_barrier_eV": 2.12, "hse06_band_gap_eV": 4.18, "interface_energy_J_per_m2": 1.22, "interface_energy_with_no_reservoir_J_per_m2": 1.35, "values_are": "means over the cells", "cells_without_a_result": 0, "barrier_standard_error_eV": 0.14, "barrier_standard_error_is": "from the 0.27 eV by which such a contact's cells usually scatter", "chemical_potentials_against_the_elements_eV": {"Al": -2.6, "Ga": -0.65, "N": -0.65, "Pd": -0.19, "B": -0.47}, "cells": [{"contact_face": "(310)", "contact_strains_percent": [2.1, -6.5], "area_angstrom2": 51.4, "formula": "Al24B16Ga31N54Pd38", "electron_barrier_eV": 2.06, "hole_barrier_eV": 2.13, "interface_energy_J_per_m2": 1.11, "rough_electron_barrier_at_the_opposite_face_eV": 0.39, "k_mesh": [6, 4, 1], "largest_force_eV_per_angstrom": 0.088, "relaxation_settled": true, "thickest_mixed_layer_angstrom": 0.6, "contact_atoms": 54, "contact_atoms_over_3.6_angstrom_from_the_semiconductors": 33, "structure_from_the_learned_potential": {"lattice_angstrom": [[0.0, 5.448, 0.0], [-9.436, 0.0, 0.0], [-1.24, -0.881, 36.971]], "species": ["Pd", "Pd", "Pd", "B", "Pd", "Pd", "Pd", "Pd", "Pd", "Pd", "Pd", "Ga", "B", "B", "B", "B", "N", "N", "N", "N", "N", "N", "Ga", "Ga", "Ga", "Ga", "Ga", "Ga", "N", "N", "N", "N", "N", "N", "Al", "Al", "Al", "Al", "Al", "Al", "N", "N", "N", "N", "N", "N", "Ga", "Ga", "Ga", "Ga", "Ga", "Ga", "N", "N", "N", "N", "N", "N", "Al", "Al", "Al", "Al", "Al", "Al", "N", "N", "N", "N", "N", "N", "Ga", "Ga", "Ga", "Ga", "Ga", "Ga", "N", "N", "N", "N", "N", "N", "Al", "Al", "Al", "Al", "Al", "Al", "N", "N", "N", "N", "N", "N", "Ga", "Ga", "Ga", "Ga", "Ga", "Ga", "N", "N", "N", "N", "N", "N", "Al", "Al", "Al", "Al", "Al", "Al", "N", "N", "N", "N", "N", "N", "Ga", "Ga", "Ga", "Ga", "Ga", "Ga", "Pd", "Pd", "Pd", "Pd", "Pd", "B", "Pd", "Pd", "B", "B", "Pd", "Pd", "Pd", "B", "Pd", "Pd", "Pd", "Pd", "B", "Pd", "Pd", "Pd", "B", "B", "Pd", "Pd", "Pd", "B", "Pd", "Pd", "Pd", "Pd", "B", "Pd", "Pd", "Pd", "B", "B", "Pd"], "cartesian_positions_angstrom": [[-7.529, 2.94, -15.618], [0.072, 5.27, -15.583], [-6.37, 0.209, -14.948], [-2.603, 2.918, -14.632], [-3.987, 1.371, -13.536], [-4.045, 4.134, -13.477], [-8.601, 1.35, -13.343], [-1.585, 0.008, -13.38], [-6.3, 2.715, -13.262], [-8.61, 4.086, -13.272], [-1.641, 2.735, -12.86], [-6.349, 5.389, -12.525], [-3.147, 0.032, -12.021], [-4.674, 2.712, -11.988], [-0.036, 0.021, -11.947], [-7.899, 2.712, -11.891], [-3.161, 0.006, -10.584], [-4.686, 2.713, -10.552], [-1.561, 2.727, -10.531], [-6.298, 5.439, -10.553], [-0.016, 0.014, -10.515], [-7.862, 2.715, -10.469], [-1.59, 4.483, -9.872], [-3.073, 1.838, -9.867], [-6.266, 1.775, -9.851], [-4.74, 4.552, -9.87], [-7.85, 4.568, -9.835], [-0.065, 1.846, -9.825], [-1.58, 4.552, -7.92], [-3.152, 1.807, -7.92], [-6.282, 1.815, -7.921], [-4.715, 4.535, -7.934], [-7.867, 4.541, -7.909], [0.006, 1.813, -7.892], [-1.577, 2.728, -7.31], [-3.146, 0.001, -7.306], [-7.861, 2.721, -7.303], [-4.712, 2.721, -7.308], [-0.008, 5.449, -7.298], [-6.287, 5.446, -7.303], [-6.29, 5.448, -5.437], [-7.861, 2.724, -5.434], [-3.15, 5.448, -5.436], [-4.719, 2.726, -5.439], [-0.002, -0.002, -5.43], [-1.576, 2.726, -5.438], [-7.864, 4.541, -4.746], [-9.438, 1.818, -4.748], [-4.718, 4.54, -4.745], [-6.289, 1.817, -4.746], [-1.576, 4.54, -4.746], [-3.146, 1.817, -4.748], [-7.864, 4.54, -2.798], [-9.436, 1.816, -2.798], [-4.718, 4.54, -2.798], [-6.291, 1.816, -2.798], [-1.573, 4.54, -2.798], [-3.145, 1.816, -2.798], [-6.291, 5.448, -2.226], [-7.864, 2.724, -2.226], [-3.145, 5.448, -2.226], [-4.718, 2.724, -2.226], [0.0, 0.0, -2.226], [-1.573, 2.724, -2.226], [-6.291, 5.448, -0.334], [-7.864, 2.724, -0.334], [-3.145, 5.448, -0.334], [-4.718, 2.724, -0.334], [0.0, 0.0, -0.334], [-1.573, 2.724, -0.334], [-7.864, 4.54, 0.334], [-9.436, 1.816, 0.334], [-4.718, 4.54, 0.334], [-6.291, 1.816, 0.334], [-1.573, 4.54, 0.334], [-3.145, 1.816, 0.334], [-7.864, 4.54, 2.3], [-9.436, 1.816, 2.3], [-4.718, 4.54, 2.3], [-6.291, 1.816, 2.3], [-1.573, 4.54, 2.3], [-3.145, 1.816, 2.3], [-6.291, 5.448, 2.872], [-7.864, 2.724, 2.872], [-3.145, 5.448, 2.872], [-4.718, 2.724, 2.872], [0.0, 0.0, 2.872], [-1.573, 2.724, 2.872], [-6.286, 5.449, 4.767], [-7.867, 2.721, 4.768], [-3.144, 5.452, 4.768], [-4.712, 2.724, 4.769], [-0.01, 0.002, 4.775], [-1.58, 2.726, 4.77], [-7.863, 4.542, 5.406], [-9.446, 1.824, 5.424], [-4.71, 4.54, 5.426], [-6.285, 1.821, 5.419], [-1.585, 4.536, 5.435], [-3.145, 1.813, 5.441], [-4.704, 4.543, 7.392], [-7.862, 4.54, 7.369], [-6.28, 1.825, 7.39], [-3.143, 1.811, 7.419], [-1.59, 4.53, 7.414], [-0.014, 1.825, 7.404], [-0.006, 5.442, 7.906], [-6.28, 5.446, 7.918], [-7.86, 2.726, 7.924], [-4.704, 2.737, 7.971], [-1.591, 2.721, 8.002], [-3.152, 0.006, 8.004], [-6.272, 5.444, 9.801], [-0.003, 5.432, 9.788], [-7.859, 2.734, 9.836], [-4.689, 2.752, 9.88], [-3.154, 0.007, 9.928], [-1.602, 2.716, 9.957], [0.002, 1.8, 10.461], [-6.241, 1.806, 10.467], [-7.846, 4.568, 10.472], [-1.588, 4.547, 10.552], [-4.744, 4.57, 10.619], [-3.19, 1.804, 10.712], [-0.227, 5.463, 12.419], [-7.738, 1.92, 12.482], [-7.144, 4.556, 12.884], [-5.078, 0.946, 12.788], [-4.584, 3.618, 12.977], [-9.052, 3.562, 13.132], [-2.432, 1.227, 13.326], [-1.965, 3.924, 13.705], [-3.783, 5.227, 14.029], [-7.597, 0.754, 14.309], [-9.449, 2.054, 14.526], [-6.501, 2.528, 14.826], [-8.978, 4.743, 14.982], [-2.055, 2.429, 15.174], [-5.982, 5.244, 15.326], [-3.95, 1.57, 15.593], [-3.541, 4.198, 15.923], [-1.58, 0.612, 16.478], [-5.452, 3.388, 16.455], [-1.072, 3.275, 16.889], [-8.084, 1.108, 16.833], [-7.511, 3.775, 17.153], [0.08, 4.993, 17.268], [-3.613, 0.431, 17.435], [-5.603, 1.77, 17.763], [-5.018, 4.529, 18.237], [-3.074, 2.202, 18.539], [-7.724, 2.271, 18.633], [-2.402, 4.876, 18.937], [-0.365, 1.272, 18.974], [-9.141, 3.92, 19.214], [-7.189, 0.363, 19.565], [-1.594, 2.982, 19.815], [-6.461, 2.996, 20.199], [-4.6, 1.005, 20.625], [-3.909, 3.746, 21.021], [-5.758, 4.822, 20.945], [0.356, 0.153, 20.687], [-2.018, 1.601, 21.376]]}, "structure_relaxed_in_r2scan": {"lattice_angstrom": [[0.0, 5.448, 0.0], [-9.436, 0.0, 0.0], [-1.254, -0.891, 36.913]], "species": ["Pd", "Pd", "Pd", "B", "Pd", "Pd", "Pd", "Pd", "Pd", "Pd", "Pd", "Ga", "B", "B", "B", "B", "N", "N", "N", "N", "N", "N", "Ga", "Ga", "Ga", "Ga", "Ga", "Ga", "N", "N", "N", "N", "N", "N", "Al", "Al", "Al", "Al", "Al", "Al", "N", "N", "N", "N", "N", "N", "Ga", "Ga", "Ga", "Ga", "Ga", "Ga", "N", "N", "N", "N", "N", "N", "Al", "Al", "Al", "Al", "Al", "Al", "N", "N", "N", "N", "N", "N", "Ga", "Ga", "Ga", "Ga", "Ga", "Ga", "N", "N", "N", "N", "N", "N", "Al", "Al", "Al", "Al", "Al", "Al", "N", "N", "N", "N", "N", "N", "Ga", "Ga", "Ga", "Ga", "Ga", "Ga", "N", "N", "N", "N", "N", "N", "Al", "Al", "Al", "Al", "Al", "Al", "N", "N", "N", "N", "N", "N", "Ga", "Ga", "Ga", "Ga", "Ga", "Ga", "Pd", "Pd", "Pd", "Pd", "Pd", "B", "Pd", "Pd", "B", "B", "Pd", "Pd", "Pd", "B", "Pd", "Pd", "Pd", "Pd", "B", "Pd", "Pd", "Pd", "B", "B", "Pd", "Pd", "Pd", "B", "Pd", "Pd", "Pd", "Pd", "B", "Pd", "Pd", "Pd", "B", "B", "Pd"], "cartesian_positions_angstrom": [[-7.471, 2.955, -15.596], [0.02, 5.254, -15.542], [-6.404, 0.196, -14.935], [-2.593, 2.884, -14.599], [-3.989, 1.37, -13.476], [-4.07, 4.148, -13.432], [-8.628, 1.371, -13.306], [-1.58, -0.007, -13.326], [-6.303, 2.659, -13.185], [-8.549, 4.124, -13.237], [-1.648, 2.737, -12.825], [-6.306, 5.364, -12.521], [-3.164, 0.029, -12.009], [-4.647, 2.73, -11.969], [-0.039, 0.029, -11.948], [-7.917, 2.714, -11.874], [-3.163, 0.009, -10.554], [-4.682, 2.72, -10.518], [-1.564, 2.73, -10.478], [-6.295, 5.438, -10.523], [-0.016, 0.014, -10.496], [-7.872, 2.716, -10.44], [-1.59, 4.495, -9.877], [-3.078, 1.833, -9.861], [-6.268, 1.782, -9.864], [-4.736, 4.554, -9.861], [-7.856, 4.569, -9.842], [-0.063, 1.84, -9.826], [-1.579, 4.554, -7.903], [-3.154, 1.807, -7.899], [-6.283, 1.818, -7.913], [-4.715, 4.536, -7.913], [-7.868, 4.543, -7.898], [0.007, 1.811, -7.874], [-1.576, 2.728, -7.322], [-3.144, 0.001, -7.307], [-7.861, 2.722, -7.311], [-4.713, 2.72, -7.313], [-0.008, 5.449, -7.301], [-6.289, 5.449, -7.314], [-6.29, 5.449, -5.431], [-7.859, 2.725, -5.427], [-3.148, 5.447, -5.424], [-4.719, 2.726, -5.429], [-0.0, -0.003, -5.419], [-1.575, 2.725, -5.431], [-7.862, 4.54, -4.751], [-9.437, 1.818, -4.755], [-4.719, 4.54, -4.75], [-6.289, 1.816, -4.751], [-1.575, 4.538, -4.751], [-3.145, 1.817, -4.753], [-7.864, 4.54, -2.798], [-9.436, 1.816, -2.798], [-4.718, 4.54, -2.798], [-6.291, 1.816, -2.798], [-1.573, 4.54, -2.798], [-3.145, 1.816, -2.798], [-6.291, 5.448, -2.226], [-7.864, 2.724, -2.226], [-3.145, 5.448, -2.226], [-4.718, 2.724, -2.226], [0.0, 0.0, -2.226], [-1.573, 2.724, -2.226], [-6.291, 5.448, -0.334], [-7.864, 2.724, -0.334], [-3.145, 5.448, -0.334], [-4.718, 2.724, -0.334], [0.0, 0.0, -0.334], [-1.573, 2.724, -0.334], [-7.864, 4.54, 0.334], [-9.436, 1.816, 0.334], [-4.718, 4.54, 0.334], [-6.291, 1.816, 0.334], [-1.573, 4.54, 0.334], [-3.145, 1.816, 0.334], [-7.864, 4.54, 2.3], [-9.436, 1.816, 2.3], [-4.718, 4.54, 2.3], [-6.291, 1.816, 2.3], [-1.573, 4.54, 2.3], [-3.145, 1.816, 2.3], [-6.291, 5.448, 2.872], [-7.864, 2.724, 2.872], [-3.145, 5.448, 2.872], [-4.718, 2.724, 2.872], [0.0, 0.0, 2.872], [-1.573, 2.724, 2.872], [-6.281, 5.444, 4.759], [-7.86, 2.715, 4.758], [-3.141, 5.447, 4.759], [-4.708, 2.719, 4.76], [-0.003, -0.003, 4.766], [-1.574, 2.72, 4.76], [-7.857, 4.534, 5.413], [-9.44, 1.818, 5.432], [-4.705, 4.533, 5.433], [-6.279, 1.815, 5.427], [-1.58, 4.53, 5.438], [-3.139, 1.808, 5.446], [-4.696, 4.528, 7.384], [-7.852, 4.526, 7.363], [-6.27, 1.815, 7.384], [-3.133, 1.801, 7.407], [-1.582, 4.523, 7.397], [-0.003, 1.818, 7.395], [0.002, 5.43, 7.915], [-6.271, 5.435, 7.932], [-7.847, 2.712, 7.949], [-4.692, 2.721, 7.993], [-1.583, 2.717, 8.014], [-3.144, -0.006, 8.017], [-6.258, 5.433, 9.796], [0.012, 5.413, 9.776], [-7.836, 2.722, 9.85], [-4.666, 2.727, 9.888], [-3.148, -0.008, 9.92], [-1.587, 2.713, 9.943], [0.009, 1.782, 10.46], [-6.215, 1.78, 10.532], [-7.833, 4.562, 10.501], [-1.575, 4.541, 10.599], [-4.736, 4.548, 10.632], [-3.157, 1.784, 10.738], [-0.274, 5.554, 12.45], [-7.799, 1.996, 12.484], [-7.208, 4.628, 12.922], [-5.156, 1.041, 12.858], [-4.641, 3.71, 13.002], [-9.107, 3.646, 13.151], [-2.476, 1.297, 13.28], [-2.005, 3.966, 13.662], [-3.802, 5.314, 13.994], [-7.632, 0.829, 14.321], [-9.494, 2.121, 14.533], [-6.54, 2.606, 14.816], [-9.037, 4.803, 14.997], [-2.078, 2.498, 15.189], [-6.04, 5.295, 15.361], [-3.982, 1.602, 15.57], [-3.569, 4.238, 15.872], [-1.619, 0.652, 16.469], [-5.492, 3.425, 16.442], [-1.094, 3.299, 16.923], [-8.086, 1.118, 16.821], [-7.558, 3.777, 17.164], [0.031, 5.034, 17.296], [-3.629, 0.424, 17.39], [-5.616, 1.806, 17.753], [-5.04, 4.55, 18.211], [-3.112, 2.18, 18.553], [-7.714, 2.27, 18.642], [-2.414, 4.878, 18.92], [-0.34, 1.266, 18.952], [-9.15, 3.932, 19.258], [-7.163, 0.349, 19.543], [-1.61, 2.993, 19.756], [-6.449, 2.968, 20.21], [-4.56, 0.931, 20.622], [-3.933, 3.674, 20.992], [-5.777, 4.791, 20.961], [0.293, 0.169, 20.708], [-1.982, 1.606, 21.345]]}}, {"contact_face": "(100)", "contact_strains_percent": [-0.7, -5.0], "area_angstrom2": 51.4, "formula": "Al24B20Ga31N54Pd51", "electron_barrier_eV": 2.11, "hole_barrier_eV": 2.07, "interface_energy_J_per_m2": 1.09, "rough_electron_barrier_at_the_opposite_face_eV": 0.58, "k_mesh": [6, 4, 1], "largest_force_eV_per_angstrom": 0.087, "relaxation_settled": true, "thickest_mixed_layer_angstrom": 0.7, "contact_atoms": 71, "contact_atoms_over_3.6_angstrom_from_the_semiconductors": 50, "structure_from_the_learned_potential": {"lattice_angstrom": [[0.0, 5.448, 0.0], [-9.436, 0.0, 0.0], [-2.305, 0.064, 40.934]], "species": ["Pd", "Pd", "Pd", "Pd", "Pd", "Pd", "Pd", "Pd", "Pd", "Pd", "Ga", "Pd", "B", "B", "B", "B", "N", "N", "N", "N", "N", "N", "Ga", "Ga", "Ga", "Ga", "Ga", "Ga", "N", "N", "N", "N", "N", "N", "Al", "Al", "Al", "Al", "Al", "Al", "N", "N", "N", "N", "N", "N", "Ga", "Ga", "Ga", "Ga", "Ga", "Ga", "N", "N", "N", "N", "N", "N", "Al", "Al", "Al", "Al", "Al", "Al", "N", "N", "N", "N", "N", "N", "Ga", "Ga", "Ga", "Ga", "Ga", "Ga", "N", "N", "N", "N", "N", "N", "Al", "Al", "Al", "Al", "Al", "Al", "N", "N", "N", "N", "N", "N", "Ga", "Ga", "Ga", "Ga", "Ga", "Ga", "N", "N", "N", "N", "N", "N", "Al", "Al", "Al", "Al", "Al", "Al", "N", "N", "N", "N", "N", "N", "Ga", "Ga", "Ga", "Ga", "Ga", "Ga", "Pd", "Pd", "Pd", "Pd", "Pd", "Pd", "Pd", "Pd", "B", "B", "B", "B", "Pd", "Pd", "Pd", "Pd", "Pd", "Pd", "Pd", "Pd", "Pd", "Pd", "Pd", "Pd", "B", "B", "B", "B", "Pd", "Pd", "Pd", "Pd", "Pd", "Pd", "Pd", "Pd", "B", "B", "B", "B", "Pd", "Pd", "Pd", "Pd", "Pd", "Pd", "Pd", "Pd", "Pd", "Pd", "Pd", "Pd", "B", "B", "B", "B"], "cartesian_positions_angstrom": [[-1.963, 4.625, -15.353], [-5.87, 1.903, -15.215], [-6.672, 4.745, -15.182], [-1.174, 1.973, -15.149], [-3.66, 1.613, -13.533], [-8.914, 3.937, -13.456], [-8.394, 1.245, -13.437], [-3.869, 4.267, -13.451], [-1.488, 0.217, -13.04], [-6.327, 3.272, -13.018], [-1.645, 2.899, -12.652], [-5.918, 0.538, -12.586], [-4.76, 2.494, -11.969], [-3.32, 0.105, -11.981], [-7.971, 2.693, -11.963], [-9.201, 5.427, -11.962], [-1.585, 2.743, -10.596], [-3.171, 0.026, -10.551], [-4.702, 2.697, -10.539], [-9.378, 5.447, -10.538], [-7.904, 2.71, -10.527], [-6.286, 5.438, -10.465], [-1.567, 4.523, -9.897], [-4.758, 4.54, -9.859], [-6.304, 1.762, -9.842], [-0.06, 1.836, -9.855], [-3.104, 1.849, -9.839], [-7.798, 4.54, -9.825], [-1.571, 4.548, -7.951], [-0.008, 1.814, -7.922], [-4.704, 4.528, -7.913], [-3.142, 1.816, -7.913], [-6.295, 1.829, -7.904], [-7.869, 4.529, -7.894], [-6.285, 5.447, -7.31], [-3.143, 5.444, -7.312], [-0.002, 5.446, -7.31], [-1.573, 2.732, -7.307], [-4.719, 2.724, -7.299], [-7.868, 2.72, -7.296], [-6.29, 5.447, -5.436], [-7.868, 2.722, -5.429], [-3.143, 5.449, -5.441], [-4.718, 2.723, -5.431], [-0.005, 0.002, -5.44], [-1.574, 2.729, -5.439], [-7.864, 4.541, -4.749], [-9.44, 1.816, -4.746], [-4.717, 4.541, -4.748], [-6.292, 1.815, -4.747], [-1.574, 4.543, -4.746], [-3.145, 1.816, -4.748], [-7.864, 4.54, -2.798], [-9.436, 1.816, -2.798], [-4.718, 4.54, -2.798], [-6.291, 1.816, -2.798], [-1.573, 4.54, -2.798], [-3.145, 1.816, -2.798], [-6.291, 5.448, -2.226], [-7.864, 2.724, -2.226], [-3.145, 5.448, -2.226], [-4.718, 2.724, -2.226], [0.0, 0.0, -2.226], [-1.573, 2.724, -2.226], [-6.291, 5.448, -0.334], [-7.864, 2.724, -0.334], [-3.145, 5.448, -0.334], [-4.718, 2.724, -0.334], [0.0, 0.0, -0.334], [-1.573, 2.724, -0.334], [-7.864, 4.54, 0.334], [-9.436, 1.816, 0.334], [-4.718, 4.54, 0.334], [-6.291, 1.816, 0.334], [-1.573, 4.54, 0.334], [-3.145, 1.816, 0.334], [-7.864, 4.54, 2.3], [-9.436, 1.816, 2.3], [-4.718, 4.54, 2.3], [-6.291, 1.816, 2.3], [-1.573, 4.54, 2.3], [-3.145, 1.816, 2.3], [-6.291, 5.448, 2.872], [-7.864, 2.724, 2.872], [-3.145, 5.448, 2.872], [-4.718, 2.724, 2.872], [0.0, 0.0, 2.872], [-1.573, 2.724, 2.872], [-6.291, 5.448, 4.768], [-7.864, 2.725, 4.768], [-3.148, 5.45, 4.771], [-4.718, 2.726, 4.77], [-0.002, -0.0, 4.768], [-1.575, 2.724, 4.768], [-7.864, 4.541, 5.425], [-9.437, 1.817, 5.424], [-4.72, 4.542, 5.43], [-6.29, 1.816, 5.425], [-1.575, 4.54, 5.424], [-3.146, 1.819, 5.43], [-1.575, 4.538, 7.392], [-6.287, 1.813, 7.394], [0.0, 1.815, 7.392], [-7.863, 4.539, 7.394], [-4.718, 4.545, 7.405], [-3.145, 1.822, 7.407], [-7.86, 2.721, 7.949], [-0.003, -0.002, 7.949], [-3.14, 0.003, 7.956], [-4.724, 2.728, 7.96], [-1.565, 2.726, 7.961], [-6.296, 0.002, 7.963], [-7.851, 2.71, 9.847], [-0.018, 5.436, 9.848], [-3.125, 5.452, 9.866], [-4.742, 2.731, 9.872], [-1.556, 2.719, 9.873], [-6.304, 5.445, 9.876], [-3.138, 1.835, 10.52], [-7.877, 4.524, 10.535], [-4.726, 4.56, 10.536], [-9.425, 1.796, 10.549], [-1.568, 4.527, 10.576], [-6.301, 1.805, 10.582], [-8.536, 0.52, 12.664], [-8.642, 3.239, 12.671], [-3.847, 0.394, 12.617], [-3.901, 3.122, 12.626], [-1.507, 1.828, 13.146], [-6.24, 4.56, 13.149], [-1.508, 4.562, 13.188], [-6.231, 1.845, 13.192], [-5.122, 0.474, 14.273], [-2.614, 3.201, 14.276], [-0.436, 0.53, 14.322], [-7.304, 3.255, 14.327], [-8.688, 4.521, 15.23], [-8.487, 1.795, 15.229], [-3.773, 1.749, 15.2], [-3.961, 4.474, 15.205], [-6.083, 2.876, 16.086], [-1.383, 2.879, 16.068], [-1.655, 5.602, 16.084], [-6.353, 5.603, 16.063], [-4.237, 0.748, 17.713], [-8.962, 0.742, 17.723], [-3.494, 3.469, 17.716], [-8.215, 3.466, 17.726], [-5.417, 4.32, 17.56], [-0.703, 4.314, 17.548], [-2.312, 1.596, 17.567], [-7.038, 1.588, 17.546], [-1.153, 2.723, 18.959], [-5.876, 2.712, 18.956], [-1.86, 5.445, 18.961], [-6.584, 5.441, 18.946], [-4.242, 4.676, 20.156], [-8.962, 4.686, 20.187], [-3.488, 1.959, 20.186], [-8.216, 1.95, 20.187], [-2.988, 0.358, 21.444], [-7.726, 0.371, 21.5], [-0.027, 3.09, 21.452], [-4.752, 3.093, 21.455], [-1.084, 1.19, 21.613], [-5.802, 1.198, 21.572], [-1.934, 3.906, 21.61], [-6.67, 3.92, 21.583], [-3.537, 1.979, 22.976], [-8.26, 1.995, 22.96], [-8.946, 4.698, 22.97], [-4.222, 4.706, 22.893], [-1.942, 5.517, 24.336], [-6.652, 5.492, 24.28], [-1.072, 2.796, 24.443], [-5.834, 2.765, 24.325], [-2.98, 3.59, 24.359], [-7.758, 3.626, 24.488], [-0.034, 0.9, 24.411], [-4.743, 0.912, 24.453]]}, "structure_relaxed_in_r2scan": {"lattice_angstrom": [[0.0, 5.448, 0.0], [-9.436, 0.0, 0.0], [-2.373, 0.001, 40.78]], "species": ["Pd", "Pd", "Pd", "Pd", "Pd", "Pd", "Pd", "Pd", "Pd", "Pd", "Ga", "Pd", "B", "B", "B", "B", "N", "N", "N", "N", "N", "N", "Ga", "Ga", "Ga", "Ga", "Ga", "Ga", "N", "N", "N", "N", "N", "N", "Al", "Al", "Al", "Al", "Al", "Al", "N", "N", "N", "N", "N", "N", "Ga", "Ga", "Ga", "Ga", "Ga", "Ga", "N", "N", "N", "N", "N", "N", "Al", "Al", "Al", "Al", "Al", "Al", "N", "N", "N", "N", "N", "N", "Ga", "Ga", "Ga", "Ga", "Ga", "Ga", "N", "N", "N", "N", "N", "N", "Al", "Al", "Al", "Al", "Al", "Al", "N", "N", "N", "N", "N", "N", "Ga", "Ga", "Ga", "Ga", "Ga", "Ga", "N", "N", "N", "N", "N", "N", "Al", "Al", "Al", "Al", "Al", "Al", "N", "N", "N", "N", "N", "N", "Ga", "Ga", "Ga", "Ga", "Ga", "Ga", "Pd", "Pd", "Pd", "Pd", "Pd", "Pd", "Pd", "Pd", "B", "B", "B", "B", "Pd", "Pd", "Pd", "Pd", "Pd", "Pd", "Pd", "Pd", "Pd", "Pd", "Pd", "Pd", "B", "B", "B", "B", "Pd", "Pd", "Pd", "Pd", "Pd", "Pd", "Pd", "Pd", "B", "B", "B", "B", "Pd", "Pd", "Pd", "Pd", "Pd", "Pd", "Pd", "Pd", "Pd", "Pd", "Pd", "Pd", "B", "B", "B", "B"], "cartesian_positions_angstrom": [[-1.842, 4.662, -15.208], [-5.85, 1.961, -15.07], [-6.617, 4.764, -15.076], [-1.122, 1.963, -15.046], [-3.603, 1.575, -13.548], [-8.926, 3.925, -13.417], [-8.362, 1.234, -13.395], [-3.871, 4.209, -13.446], [-1.5, 0.192, -12.85], [-6.349, 3.354, -12.883], [-1.662, 2.898, -12.636], [-5.836, 0.601, -12.526], [-4.721, 2.544, -11.994], [-3.477, 0.106, -11.986], [-7.979, 2.668, -11.948], [-9.136, 5.425, -11.959], [-1.587, 2.733, -10.564], [-3.202, 0.025, -10.542], [-4.694, 2.703, -10.523], [-9.366, 5.447, -10.519], [-7.907, 2.709, -10.493], [-6.278, 5.439, -10.38], [-1.577, 4.53, -9.931], [-4.752, 4.526, -9.836], [-6.295, 1.777, -9.846], [-0.056, 1.831, -9.852], [-3.115, 1.839, -9.843], [-7.802, 4.534, -9.816], [-1.574, 4.55, -7.954], [-0.009, 1.813, -7.906], [-4.7, 4.524, -7.878], [-3.145, 1.813, -7.9], [-6.294, 1.837, -7.881], [-7.876, 4.528, -7.871], [-6.286, 5.448, -7.325], [-3.14, 5.443, -7.316], [-0.008, 5.444, -7.317], [-1.576, 2.735, -7.324], [-4.719, 2.722, -7.294], [-7.868, 2.72, -7.296], [-6.29, 5.447, -5.432], [-7.869, 2.72, -5.417], [-3.14, 5.449, -5.431], [-4.716, 2.72, -5.415], [-0.006, 0.001, -5.432], [-1.574, 2.731, -5.438], [-7.864, 4.541, -4.757], [-9.442, 1.816, -4.752], [-4.717, 4.541, -4.755], [-6.292, 1.812, -4.752], [-1.573, 4.541, -4.75], [-3.142, 1.816, -4.752], [-7.864, 4.54, -2.798], [-9.436, 1.816, -2.798], [-4.718, 4.54, -2.798], [-6.291, 1.816, -2.798], [-1.573, 4.54, -2.798], [-3.145, 1.816, -2.798], [-6.291, 5.448, -2.226], [-7.864, 2.724, -2.226], [-3.145, 5.448, -2.226], [-4.718, 2.724, -2.226], [0.0, 0.0, -2.226], [-1.573, 2.724, -2.226], [-6.291, 5.448, -0.334], [-7.864, 2.724, -0.334], [-3.145, 5.448, -0.334], [-4.718, 2.724, -0.334], [0.0, 0.0, -0.334], [-1.573, 2.724, -0.334], [-7.864, 4.54, 0.334], [-9.436, 1.816, 0.334], [-4.718, 4.54, 0.334], [-6.291, 1.816, 0.334], [-1.573, 4.54, 0.334], [-3.145, 1.816, 0.334], [-7.864, 4.54, 2.3], [-9.436, 1.816, 2.3], [-4.718, 4.54, 2.3], [-6.291, 1.816, 2.3], [-1.573, 4.54, 2.3], [-3.145, 1.816, 2.3], [-6.291, 5.448, 2.872], [-7.864, 2.724, 2.872], [-3.145, 5.448, 2.872], [-4.718, 2.724, 2.872], [0.0, 0.0, 2.872], [-1.573, 2.724, 2.872], [-6.291, 5.451, 4.76], [-7.864, 2.726, 4.76], [-3.147, 5.453, 4.762], [-4.718, 2.729, 4.762], [-0.001, 0.002, 4.76], [-1.574, 2.726, 4.76], [-7.864, 4.543, 5.429], [-9.437, 1.819, 5.428], [-4.719, 4.545, 5.433], [-6.291, 1.819, 5.428], [-1.574, 4.543, 5.428], [-3.146, 1.821, 5.434], [-1.576, 4.545, 7.383], [-6.29, 1.822, 7.385], [-0.001, 1.82, 7.382], [-7.865, 4.545, 7.385], [-4.72, 4.552, 7.394], [-3.147, 1.828, 7.396], [-7.864, 2.727, 7.964], [-0.004, 0.003, 7.963], [-3.142, 0.01, 7.968], [-4.726, 2.736, 7.97], [-1.566, 2.733, 7.972], [-6.297, 0.01, 7.973], [-7.855, 2.713, 9.851], [-0.018, 5.437, 9.848], [-3.128, 5.462, 9.865], [-4.742, 2.742, 9.868], [-1.556, 2.732, 9.866], [-6.305, 5.46, 9.869], [-3.137, 1.847, 10.539], [-7.871, 4.531, 10.566], [-4.73, 4.571, 10.562], [-9.433, 1.799, 10.584], [-1.571, 4.536, 10.618], [-6.299, 1.817, 10.621], [-8.55, 0.544, 12.694], [-8.608, 3.264, 12.696], [-3.853, 0.419, 12.628], [-3.879, 3.147, 12.634], [-1.489, 1.862, 13.096], [-6.24, 4.592, 13.104], [-1.501, 4.598, 13.198], [-6.223, 1.878, 13.203], [-5.144, 0.482, 14.284], [-2.577, 3.208, 14.284], [-0.475, 0.604, 14.366], [-7.252, 3.325, 14.372], [-8.732, 4.53, 15.203], [-8.432, 1.806, 15.209], [-3.749, 1.743, 15.165], [-3.973, 4.467, 15.169], [-6.036, 2.846, 16.114], [-1.358, 2.841, 16.072], [-1.688, 5.571, 16.112], [-6.369, 5.564, 16.071], [-4.259, 0.762, 17.694], [-8.984, 0.76, 17.703], [-3.473, 3.484, 17.696], [-8.19, 3.48, 17.7], [-5.404, 4.312, 17.598], [-0.681, 4.304, 17.563], [-2.33, 1.59, 17.59], [-7.054, 1.58, 17.557], [-1.148, 2.709, 18.951], [-5.871, 2.7, 18.961], [-1.864, 5.429, 18.96], [-6.595, 5.434, 18.943], [-4.252, 4.673, 20.14], [-8.967, 4.672, 20.165], [-3.484, 1.946, 20.167], [-8.212, 1.947, 20.171], [-2.98, 0.335, 21.425], [-7.721, 0.348, 21.457], [-0.021, 3.074, 21.455], [-4.766, 3.067, 21.416], [-1.076, 1.166, 21.573], [-5.804, 1.169, 21.56], [-1.936, 3.882, 21.56], [-6.674, 3.895, 21.556], [-3.546, 1.945, 22.946], [-8.252, 1.954, 22.952], [-8.921, 4.674, 22.945], [-4.22, 4.666, 22.882], [-1.923, 5.48, 24.255], [-6.653, 5.469, 24.337], [-1.088, 2.763, 24.334], [-5.833, 2.739, 24.299], [-2.982, 3.547, 24.351], [-7.74, 3.59, 24.465], [-0.04, 0.874, 24.418], [-4.752, 0.859, 24.394]]}}, {"contact_face": "(100)", "contact_strains_percent": [-0.7, -5.0], "area_angstrom2": 51.4, "formula": "Al24B15Ga30N54Pd40", "electron_barrier_eV": 2.15, "hole_barrier_eV": 2.03, "interface_energy_J_per_m2": 1.27, "rough_electron_barrier_at_the_opposite_face_eV": 1.77, "k_mesh": [6, 4, 1], "largest_force_eV_per_angstrom": 0.096, "relaxation_settled": true, "thickest_mixed_layer_angstrom": 0.0, "contact_atoms": 55, "contact_atoms_over_3.6_angstrom_from_the_semiconductors": 37, "structure_from_the_learned_potential": {"lattice_angstrom": [[0.0, 5.448, 0.0], [-9.436, 0.0, 0.0], [1.297, 0.173, 36.644]], "species": ["B", "B", "B", "Pd", "Pd", "Pd", "Pd", "B", "Pd", "Pd", "Pd", "Pd", "Pd", "Pd", "Pd", "Pd", "B", "B", "B", "N", "N", "N", "N", "N", "N", "Ga", "Ga", "Ga", "Ga", "Ga", "Ga", "N", "N", "N", "N", "N", "N", "Al", "Al", "Al", "Al", "Al", "Al", "N", "N", "N", "N", "N", "N", "Ga", "Ga", "Ga", "Ga", "Ga", "Ga", "N", "N", "N", "N", "N", "N", "Al", "Al", "Al", "Al", "Al", "Al", "N", "N", "N", "N", "N", "N", "Ga", "Ga", "Ga", "Ga", "Ga", "Ga", "N", "N", "N", "N", "N", "N", "Al", "Al", "Al", "Al", "Al", "Al", "N", "N", "N", "N", "N", "N", "Ga", "Ga", "Ga", "Ga", "Ga", "Ga", "N", "N", "N", "N", "N", "N", "Al", "Al", "Al", "Al", "Al", "Al", "N", "N", "N", "N", "N", "N", "Ga", "Ga", "Ga", "Ga", "Ga", "Ga", "Pd", "Pd", "Pd", "Pd", "Pd", "Pd", "Pd", "Pd", "B", "B", "B", "B", "Pd", "Pd", "Pd", "Pd", "Pd", "Pd", "Pd", "Pd", "Pd", "Pd", "Pd", "Pd", "B", "B", "B", "B", "Pd", "Pd", "Pd", "Pd", "Pd", "Pd", "Pd", "Pd"], "cartesian_positions_angstrom": [[-1.885, 3.018, -15.231], [-3.65, 0.29, -15.132], [-8.318, 0.287, -15.081], [-4.702, 2.223, -15.22], [-0.786, 4.933, -15.154], [-5.585, 4.89, -15.133], [-9.4, 2.215, -15.086], [-6.651, 2.974, -14.948], [-2.429, 1.454, -13.832], [-2.974, 4.189, -13.68], [-7.77, 4.177, -13.496], [-7.321, 1.436, -13.456], [-4.754, 0.647, -12.868], [-5.335, 3.327, -12.636], [-0.642, 2.885, -12.466], [-0.591, 0.119, -12.447], [-6.372, 5.166, -11.995], [-2.737, 0.018, -11.97], [-8.084, 2.724, -11.894], [-3.094, 0.005, -10.585], [-6.344, 5.405, -10.565], [-4.738, 2.728, -10.574], [-7.875, 2.697, -10.488], [-1.526, 2.749, -10.477], [-0.01, 0.011, -10.4], [-3.133, 1.887, -9.959], [-4.696, 4.504, -9.907], [-6.25, 1.813, -9.895], [-7.923, 4.543, -9.814], [-1.528, 4.51, -9.792], [-0.053, 1.784, -9.773], [-4.712, 4.552, -7.952], [-3.147, 1.818, -7.958], [-6.295, 1.804, -7.938], [-7.858, 4.529, -7.883], [-1.584, 4.541, -7.855], [-9.429, 1.817, -7.84], [-4.713, 2.723, -7.352], [-3.152, 0.018, -7.326], [-6.282, 5.446, -7.322], [-1.586, 2.719, -7.302], [-0.003, 5.443, -7.282], [-7.854, 2.714, -7.296], [-6.287, 5.45, -5.44], [-7.856, 2.723, -5.42], [-3.155, 5.454, -5.439], [-4.72, 2.728, -5.457], [0.001, -0.003, -5.409], [-1.583, 2.721, -5.421], [-7.858, 4.54, -4.751], [-9.438, 1.819, -4.753], [-4.718, 4.539, -4.76], [-6.284, 1.816, -4.757], [-1.581, 4.541, -4.756], [-3.154, 1.817, -4.756], [-7.864, 4.54, -2.798], [-9.436, 1.816, -2.798], [-4.718, 4.54, -2.798], [-6.291, 1.816, -2.798], [-1.573, 4.54, -2.798], [-3.145, 1.816, -2.798], [-6.291, 5.448, -2.226], [-7.864, 2.724, -2.226], [-3.145, 5.448, -2.226], [-4.718, 2.724, -2.226], [0.0, 0.0, -2.226], [-1.573, 2.724, -2.226], [-6.291, 5.448, -0.334], [-7.864, 2.724, -0.334], [-3.145, 5.448, -0.334], [-4.718, 2.724, -0.334], [0.0, 0.0, -0.334], [-1.573, 2.724, -0.334], [-7.864, 4.54, 0.334], [-9.436, 1.816, 0.334], [-4.718, 4.54, 0.334], [-6.291, 1.816, 0.334], [-1.573, 4.54, 0.334], [-3.145, 1.816, 0.334], [-7.864, 4.54, 2.3], [-9.436, 1.816, 2.3], [-4.718, 4.54, 2.3], [-6.291, 1.816, 2.3], [-1.573, 4.54, 2.3], [-3.145, 1.816, 2.3], [-6.291, 5.448, 2.872], [-7.864, 2.724, 2.872], [-3.145, 5.448, 2.872], [-4.718, 2.724, 2.872], [0.0, 0.0, 2.872], [-1.573, 2.724, 2.872], [-6.291, 5.451, 4.772], [-7.862, 2.722, 4.768], [-3.147, 5.449, 4.77], [-4.72, 2.726, 4.77], [-0.002, -0.001, 4.768], [-1.576, 2.726, 4.772], [-7.864, 4.539, 5.422], [-9.436, 1.816, 5.42], [-4.717, 4.541, 5.429], [-6.29, 1.819, 5.434], [-1.575, 4.544, 5.431], [-3.149, 1.816, 5.427], [0.002, 1.812, 7.385], [-3.148, 1.818, 7.396], [-7.862, 4.537, 7.388], [-4.715, 4.542, 7.4], [-1.576, 4.545, 7.406], [-6.289, 1.821, 7.41], [-1.569, 2.719, 7.937], [-6.292, 5.444, 7.945], [-9.426, 0.0, 7.951], [-7.874, 2.725, 7.957], [-4.709, 2.732, 7.97], [-3.153, 0.009, 7.969], [-1.565, 2.706, 9.832], [-6.306, 5.434, 9.845], [-9.408, 5.436, 9.854], [-7.893, 2.712, 9.863], [-4.696, 2.74, 9.885], [-3.164, 0.014, 9.884], [-1.568, 4.538, 10.462], [-6.296, 1.822, 10.473], [-4.732, 4.556, 10.602], [-0.013, 1.785, 10.58], [-7.858, 4.511, 10.58], [-3.127, 1.831, 10.604], [-6.194, 0.326, 12.574], [-1.474, 3.078, 12.574], [-1.526, 0.396, 12.645], [-6.15, 3.093, 12.671], [-3.818, 4.462, 13.181], [-8.584, 4.387, 13.156], [-8.521, 1.663, 13.147], [-3.854, 1.734, 13.179], [-4.968, 0.32, 14.278], [-0.194, 0.337, 14.283], [-7.484, 3.048, 14.306], [-2.725, 3.05, 14.276], [-1.372, 1.784, 15.197], [-6.31, 4.504, 15.224], [-1.554, 4.507, 15.186], [-6.107, 1.781, 15.217], [-3.965, 3.396, 16.039], [-8.694, 3.392, 16.088], [-8.421, 0.675, 16.071], [-3.704, 0.668, 16.048], [-6.568, 2.81, 17.748], [-1.842, 2.819, 17.686], [-5.817, 0.088, 17.734], [-1.098, 0.084, 17.698], [-4.656, 1.96, 17.5], [0.084, 1.954, 17.585], [-7.731, 4.68, 17.535], [-3.023, 4.688, 17.523], [-8.902, 3.574, 18.956], [-4.192, 3.566, 18.904], [-8.163, 0.83, 18.943], [-3.492, 0.849, 18.917], [-6.54, 4.296, 20.251], [-1.855, 4.342, 20.162], [-5.812, 1.598, 20.267], [-1.093, 1.592, 20.1]]}, "structure_relaxed_in_r2scan": {"lattice_angstrom": [[0.0, 5.448, 0.0], [-9.436, 0.0, 0.0], [1.246, 0.195, 36.618]], "species": ["B", "B", "B", "Pd", "Pd", "Pd", "Pd", "B", "Pd", "Pd", "Pd", "Pd", "Pd", "Pd", "Pd", "Pd", "B", "B", "B", "N", "N", "N", "N", "N", "N", "Ga", "Ga", "Ga", "Ga", "Ga", "Ga", "N", "N", "N", "N", "N", "N", "Al", "Al", "Al", "Al", "Al", "Al", "N", "N", "N", "N", "N", "N", "Ga", "Ga", "Ga", "Ga", "Ga", "Ga", "N", "N", "N", "N", "N", "N", "Al", "Al", "Al", "Al", "Al", "Al", "N", "N", "N", "N", "N", "N", "Ga", "Ga", "Ga", "Ga", "Ga", "Ga", "N", "N", "N", "N", "N", "N", "Al", "Al", "Al", "Al", "Al", "Al", "N", "N", "N", "N", "N", "N", "Ga", "Ga", "Ga", "Ga", "Ga", "Ga", "N", "N", "N", "N", "N", "N", "Al", "Al", "Al", "Al", "Al", "Al", "N", "N", "N", "N", "N", "N", "Ga", "Ga", "Ga", "Ga", "Ga", "Ga", "Pd", "Pd", "Pd", "Pd", "Pd", "Pd", "Pd", "Pd", "B", "B", "B", "B", "Pd", "Pd", "Pd", "Pd", "Pd", "Pd", "Pd", "Pd", "Pd", "Pd", "Pd", "Pd", "B", "B", "B", "B", "Pd", "Pd", "Pd", "Pd", "Pd", "Pd", "Pd", "Pd"], "cartesian_positions_angstrom": [[-1.864, 3.024, -15.186], [-3.627, 0.312, -15.176], [-8.29, 0.284, -15.083], [-4.663, 2.25, -15.243], [-0.761, 4.933, -15.14], [-5.565, 4.919, -15.116], [-9.374, 2.216, -15.1], [-6.603, 2.989, -14.909], [-2.418, 1.446, -13.841], [-2.982, 4.204, -13.676], [-7.778, 4.201, -13.479], [-7.322, 1.449, -13.441], [-4.741, 0.697, -12.862], [-5.351, 3.359, -12.657], [-0.618, 2.92, -12.484], [-0.621, 0.157, -12.438], [-6.371, 5.22, -12.006], [-2.833, 0.032, -11.965], [-8.074, 2.713, -11.894], [-3.096, 0.0, -10.551], [-6.343, 5.408, -10.556], [-4.74, 2.73, -10.542], [-7.876, 2.701, -10.478], [-1.527, 2.744, -10.46], [-0.013, 0.007, -10.384], [-3.133, 1.891, -9.956], [-4.706, 4.509, -9.909], [-6.254, 1.811, -9.895], [-7.919, 4.543, -9.821], [-1.531, 4.508, -9.8], [-0.051, 1.785, -9.786], [-4.717, 4.554, -7.935], [-3.147, 1.816, -7.935], [-6.298, 1.803, -7.922], [-7.856, 4.526, -7.874], [-1.585, 4.541, -7.841], [-9.429, 1.817, -7.83], [-4.714, 2.723, -7.358], [-3.152, 0.016, -7.324], [-6.285, 5.446, -7.321], [-1.586, 2.718, -7.308], [-0.003, 5.443, -7.293], [-7.856, 2.713, -7.297], [-6.288, 5.448, -5.428], [-7.856, 2.722, -5.409], [-3.153, 5.452, -5.427], [-4.72, 2.728, -5.45], [0.002, -0.006, -5.405], [-1.58, 2.719, -5.413], [-7.859, 4.539, -4.754], [-9.438, 1.815, -4.758], [-4.718, 4.537, -4.763], [-6.283, 1.816, -4.76], [-1.58, 4.539, -4.761], [-3.153, 1.817, -4.76], [-7.864, 4.54, -2.798], [-9.436, 1.816, -2.798], [-4.718, 4.54, -2.798], [-6.291, 1.816, -2.798], [-1.573, 4.54, -2.798], [-3.145, 1.816, -2.798], [-6.291, 5.448, -2.226], [-7.864, 2.724, -2.226], [-3.145, 5.448, -2.226], [-4.718, 2.724, -2.226], [0.0, 0.0, -2.226], [-1.573, 2.724, -2.226], [-6.291, 5.448, -0.334], [-7.864, 2.724, -0.334], [-3.145, 5.448, -0.334], [-4.718, 2.724, -0.334], [0.0, 0.0, -0.334], [-1.573, 2.724, -0.334], [-7.864, 4.54, 0.334], [-9.436, 1.816, 0.334], [-4.718, 4.54, 0.334], [-6.291, 1.816, 0.334], [-1.573, 4.54, 0.334], [-3.145, 1.816, 0.334], [-7.864, 4.54, 2.3], [-9.436, 1.816, 2.3], [-4.718, 4.54, 2.3], [-6.291, 1.816, 2.3], [-1.573, 4.54, 2.3], [-3.145, 1.816, 2.3], [-6.291, 5.448, 2.872], [-7.864, 2.724, 2.872], [-3.145, 5.448, 2.872], [-4.718, 2.724, 2.872], [0.0, 0.0, 2.872], [-1.573, 2.724, 2.872], [-6.287, 5.45, 4.764], [-7.859, 2.72, 4.761], [-3.145, 5.449, 4.764], [-4.717, 2.725, 4.764], [0.0, -0.004, 4.761], [-1.573, 2.725, 4.763], [-7.86, 4.537, 5.424], [-9.435, 1.814, 5.422], [-4.716, 4.54, 5.435], [-6.286, 1.816, 5.439], [-1.574, 4.541, 5.435], [-3.146, 1.816, 5.434], [0.002, 1.811, 7.374], [-3.143, 1.818, 7.391], [-7.857, 4.533, 7.376], [-4.715, 4.542, 7.393], [-1.572, 4.54, 7.397], [-6.284, 1.815, 7.403], [-1.565, 2.715, 7.962], [-6.291, 5.439, 7.968], [-9.42, -0.002, 7.956], [-7.871, 2.721, 7.965], [-4.706, 2.731, 7.987], [-3.15, 0.007, 7.982], [-1.554, 2.701, 9.851], [-6.3, 5.425, 9.86], [-9.398, 5.427, 9.838], [-7.888, 2.704, 9.852], [-4.692, 2.736, 9.886], [-3.159, 0.014, 9.877], [-1.56, 4.544, 10.478], [-6.294, 1.818, 10.494], [-4.716, 4.549, 10.646], [0.004, 1.765, 10.609], [-7.86, 4.497, 10.611], [-3.128, 1.823, 10.644], [-6.194, 0.306, 12.602], [-1.514, 3.045, 12.575], [-1.529, 0.366, 12.672], [-6.175, 3.074, 12.689], [-3.84, 4.437, 13.171], [-8.607, 4.365, 13.146], [-8.534, 1.644, 13.129], [-3.862, 1.707, 13.182], [-4.953, 0.294, 14.309], [-0.179, 0.319, 14.305], [-7.519, 3.023, 14.321], [-2.752, 3.034, 14.291], [-1.361, 1.791, 15.175], [-6.344, 4.503, 15.21], [-1.595, 4.516, 15.165], [-6.097, 1.784, 15.192], [-3.989, 3.431, 16.046], [-8.734, 3.428, 16.1], [-8.405, 0.712, 16.082], [-3.698, 0.701, 16.071], [-6.589, 2.811, 17.717], [-1.868, 2.809, 17.676], [-5.817, 0.094, 17.722], [-1.076, 0.073, 17.678], [-4.663, 1.99, 17.529], [0.062, 1.972, 17.606], [-7.724, 4.7, 17.553], [-3.01, 4.707, 17.532], [-8.906, 3.602, 18.951], [-4.208, 3.604, 18.895], [-8.167, 0.86, 18.946], [-3.494, 0.873, 18.924], [-6.553, 4.307, 20.236], [-1.863, 4.36, 20.144], [-5.823, 1.622, 20.255], [-1.085, 1.622, 20.082]]}}, {"contact_face": "(310)", "contact_strains_percent": [2.1, -6.5], "area_angstrom2": 51.4, "formula": "Al24B15Ga31N54Pd39", "electron_barrier_eV": 1.94, "hole_barrier_eV": 2.25, "interface_energy_J_per_m2": 1.41, "rough_electron_barrier_at_the_opposite_face_eV": 2.07, "k_mesh": [6, 4, 1], "largest_force_eV_per_angstrom": 0.101, "relaxation_settled": true, "thickest_mixed_layer_angstrom": 0.4, "contact_atoms": 54, "contact_atoms_over_3.6_angstrom_from_the_semiconductors": 36, "structure_from_the_learned_potential": {"lattice_angstrom": [[0.0, 5.448, 0.0], [-9.436, 0.0, 0.0], [-2.362, 2.609, 37.036]], "species": ["Pd", "Pd", "B", "Pd", "B", "Pd", "Pd", "Pd", "Pd", "Pd", "Pd", "Pd", "Ga", "B", "B", "N", "N", "N", "N", "N", "N", "Ga", "Ga", "Ga", "Ga", "Ga", "Ga", "N", "N", "N", "N", "N", "N", "Al", "Al", "Al", "Al", "Al", "Al", "N", "N", "N", "N", "N", "N", "Ga", "Ga", "Ga", "Ga", "Ga", "Ga", "N", "N", "N", "N", "N", "N", "Al", "Al", "Al", "Al", "Al", "Al", "N", "N", "N", "N", "N", "N", "Ga", "Ga", "Ga", "Ga", "Ga", "Ga", "N", "N", "N", "N", "N", "N", "Al", "Al", "Al", "Al", "Al", "Al", "N", "N", "N", "N", "N", "N", "Ga", "Ga", "Ga", "Ga", "Ga", "Ga", "N", "N", "N", "N", "N", "N", "Al", "Al", "Al", "Al", "Al", "Al", "N", "N", "N", "N", "N", "N", "Ga", "Ga", "Ga", "Ga", "Ga", "Ga", "Pd", "Pd", "Pd", "Pd", "Pd", "Pd", "B", "Pd", "Pd", "B", "B", "Pd", "Pd", "Pd", "B", "Pd", "Pd", "Pd", "Pd", "B", "Pd", "Pd", "Pd", "B", "B", "Pd", "Pd", "Pd", "B", "Pd", "Pd", "Pd", "Pd", "B", "Pd", "Pd", "Pd", "B", "B", "Pd"], "cartesian_positions_angstrom": [[-0.986, 0.46, -15.205], [-8.564, 3.73, -15.175], [-5.918, 0.524, -14.61], [-1.907, 3.204, -14.658], [-2.744, 5.417, -14.371], [-4.118, 1.551, -13.833], [-4.275, 4.229, -13.66], [-6.582, 2.87, -13.388], [-9.089, 1.752, -13.196], [-6.502, 0.194, -12.752], [-9.028, 4.532, -12.617], [-2.068, 0.195, -12.519], [-1.626, 2.92, -12.28], [-4.904, 2.754, -12.07], [-7.954, 2.857, -11.848], [-4.736, 2.716, -10.673], [-6.299, 5.442, -10.518], [-3.093, 0.005, -10.515], [-9.43, 5.4, -10.507], [-7.86, 2.723, -10.449], [-1.61, 2.743, -10.395], [-4.698, 4.599, -9.96], [-6.286, 1.755, -9.857], [-3.16, 1.776, -9.861], [-0.039, 1.748, -9.857], [-7.845, 4.6, -9.815], [-1.561, 4.568, -9.779], [-4.711, 4.53, -7.952], [-6.282, 1.825, -7.915], [-3.169, 1.82, -7.908], [-0.0, 1.806, -7.901], [-7.859, 4.537, -7.868], [-1.568, 4.543, -7.842], [-6.274, 5.441, -7.331], [-3.157, 5.445, -7.321], [-7.865, 2.721, -7.316], [-1.579, 2.719, -7.315], [-4.72, 2.738, -7.319], [-9.43, 5.445, -7.286], [-6.284, 5.45, -5.439], [-7.864, 2.72, -5.431], [-3.153, 5.45, -5.432], [-4.722, 2.73, -5.433], [0.002, 0.001, -5.408], [-1.577, 2.718, -5.428], [-7.857, 4.539, -4.758], [-9.437, 1.818, -4.752], [-4.719, 4.542, -4.754], [-6.29, 1.816, -4.758], [-1.578, 4.539, -4.759], [-3.15, 1.816, -4.757], [-7.864, 4.54, -2.798], [-9.436, 1.816, -2.798], [-4.718, 4.54, -2.798], [-6.291, 1.816, -2.798], [-1.573, 4.54, -2.798], [-3.145, 1.816, -2.798], [-6.291, 5.448, -2.226], [-7.864, 2.724, -2.226], [-3.145, 5.448, -2.226], [-4.718, 2.724, -2.226], [0.0, 0.0, -2.226], [-1.573, 2.724, -2.226], [-6.291, 5.448, -0.334], [-7.864, 2.724, -0.334], [-3.145, 5.448, -0.334], [-4.718, 2.724, -0.334], [0.0, 0.0, -0.334], [-1.573, 2.724, -0.334], [-7.864, 4.54, 0.334], [-9.436, 1.816, 0.334], [-4.718, 4.54, 0.334], [-6.291, 1.816, 0.334], [-1.573, 4.54, 0.334], [-3.145, 1.816, 0.334], [-7.864, 4.54, 2.3], [-9.436, 1.816, 2.3], [-4.718, 4.54, 2.3], [-6.291, 1.816, 2.3], [-1.573, 4.54, 2.3], [-3.145, 1.816, 2.3], [-6.291, 5.448, 2.872], [-7.864, 2.724, 2.872], [-3.145, 5.448, 2.872], [-4.718, 2.724, 2.872], [0.0, 0.0, 2.872], [-1.573, 2.724, 2.872], [-6.299, 5.45, 4.768], [-7.867, 2.727, 4.77], [-3.145, 5.449, 4.776], [-4.722, 2.723, 4.768], [0.004, 0.002, 4.77], [-1.568, 2.723, 4.775], [-7.865, 4.538, 5.439], [-9.429, 1.813, 5.434], [-4.728, 4.542, 5.411], [-6.298, 1.816, 5.425], [-1.563, 4.542, 5.418], [-3.147, 1.824, 5.418], [-4.734, 4.545, 7.374], [-6.301, 1.819, 7.392], [-1.555, 4.541, 7.394], [-7.863, 4.534, 7.413], [-9.422, 1.808, 7.415], [-3.149, 1.829, 7.404], [-3.151, 5.433, 7.89], [-1.552, 2.725, 7.935], [-4.748, 2.739, 7.939], [-6.299, 0.013, 7.968], [-9.42, -0.004, 7.989], [-7.855, 2.726, 7.998], [-3.162, 5.426, 9.773], [-1.53, 2.727, 9.847], [-4.766, 2.746, 9.857], [-6.306, 0.029, 9.862], [-9.409, 5.43, 9.915], [-7.846, 2.728, 9.919], [-3.196, 1.79, 10.305], [-1.579, 4.571, 10.508], [-4.738, 4.596, 10.532], [-9.363, 1.778, 10.611], [-7.827, 4.545, 10.635], [-6.297, 1.808, 10.686], [-1.811, 2.446, 12.191], [-4.582, 3.248, 12.66], [-2.494, 5.138, 12.74], [-5.113, 0.572, 12.887], [-7.783, 1.484, 12.958], [-7.169, 4.151, 13.048], [-3.286, 1.56, 13.382], [-0.286, 3.956, 13.87], [-0.738, 1.161, 14.276], [-4.696, 4.387, 14.459], [-8.249, 5.401, 14.399], [-2.851, 3.1, 14.798], [-5.717, 2.598, 15.08], [-3.409, 0.425, 15.223], [-0.737, 2.759, 15.572], [-6.27, 5.391, 15.477], [-8.202, 3.515, 16.042], [-8.635, 0.875, 16.399], [-1.246, 4.523, 16.752], [-6.754, 1.802, 16.766], [-1.844, 1.828, 17.161], [-4.166, 4.003, 17.116], [-4.705, 1.33, 17.521], [-2.897, 5.518, 17.651], [-8.513, 4.682, 17.86], [-6.566, 3.334, 18.191], [-7.113, 0.608, 18.601], [-9.191, 2.841, 18.686], [-4.495, 2.865, 18.975], [-0.427, 0.168, 19.235], [-2.475, 3.792, 19.289], [-3.019, 1.156, 19.604], [-4.983, 4.745, 19.983], [-1.079, 2.079, 20.141], [-5.677, 2.096, 20.647], [-7.639, 4.227, 20.699], [-8.319, 1.486, 21.14], [-6.4, 0.227, 21.459], [-2.808, 4.956, 21.05], [-0.701, 3.646, 21.49]]}, "structure_relaxed_in_r2scan": {"lattice_angstrom": [[0.0, 5.448, 0.0], [-9.436, 0.0, 0.0], [-2.454, 2.649, 37.021]], "species": ["Pd", "Pd", "B", "Pd", "B", "Pd", "Pd", "Pd", "Pd", "Pd", "Pd", "Pd", "Ga", "B", "B", "N", "N", "N", "N", "N", "N", "Ga", "Ga", "Ga", "Ga", "Ga", "Ga", "N", "N", "N", "N", "N", "N", "Al", "Al", "Al", "Al", "Al", "Al", "N", "N", "N", "N", "N", "N", "Ga", "Ga", "Ga", "Ga", "Ga", "Ga", "N", "N", "N", "N", "N", "N", "Al", "Al", "Al", "Al", "Al", "Al", "N", "N", "N", "N", "N", "N", "Ga", "Ga", "Ga", "Ga", "Ga", "Ga", "N", "N", "N", "N", "N", "N", "Al", "Al", "Al", "Al", "Al", "Al", "N", "N", "N", "N", "N", "N", "Ga", "Ga", "Ga", "Ga", "Ga", "Ga", "N", "N", "N", "N", "N", "N", "Al", "Al", "Al", "Al", "Al", "Al", "N", "N", "N", "N", "N", "N", "Ga", "Ga", "Ga", "Ga", "Ga", "Ga", "Pd", "Pd", "Pd", "Pd", "Pd", "Pd", "B", "Pd", "Pd", "B", "B", "Pd", "Pd", "Pd", "B", "Pd", "Pd", "Pd", "Pd", "B", "Pd", "Pd", "Pd", "B", "B", "Pd", "Pd", "Pd", "B", "Pd", "Pd", "Pd", "Pd", "B", "Pd", "Pd", "Pd", "B", "B", "Pd"], "cartesian_positions_angstrom": [[-0.932, 0.443, -15.233], [-8.466, 3.712, -15.207], [-5.846, 0.521, -14.594], [-1.817, 3.221, -14.66], [-2.694, 5.399, -14.376], [-4.052, 1.561, -13.818], [-4.236, 4.222, -13.649], [-6.545, 2.885, -13.358], [-9.025, 1.697, -13.201], [-6.478, 0.218, -12.748], [-9.0, 4.445, -12.675], [-2.019, 0.17, -12.502], [-1.623, 2.826, -12.298], [-4.89, 2.767, -12.067], [-7.952, 2.84, -11.853], [-4.732, 2.718, -10.66], [-6.302, 5.449, -10.488], [-3.096, 0.004, -10.494], [-9.451, 5.41, -10.481], [-7.871, 2.719, -10.443], [-1.606, 2.734, -10.398], [-4.704, 4.601, -9.961], [-6.288, 1.766, -9.861], [-3.16, 1.775, -9.86], [-0.042, 1.748, -9.849], [-7.861, 4.604, -9.838], [-1.568, 4.558, -9.785], [-4.714, 4.53, -7.941], [-6.285, 1.831, -7.906], [-3.169, 1.822, -7.895], [-0.003, 1.812, -7.881], [-7.864, 4.539, -7.866], [-1.574, 4.54, -7.83], [-6.279, 5.443, -7.342], [-3.16, 5.444, -7.325], [-7.867, 2.727, -7.316], [-1.581, 2.72, -7.311], [-4.722, 2.74, -7.318], [-9.434, 5.445, -7.296], [-6.286, 5.451, -5.437], [-7.863, 2.722, -5.42], [-3.153, 5.45, -5.424], [-4.722, 2.73, -5.423], [0.002, 0.0, -5.405], [-1.577, 2.718, -5.416], [-7.858, 4.541, -4.764], [-9.437, 1.817, -4.756], [-4.721, 4.544, -4.76], [-6.291, 1.815, -4.763], [-1.578, 4.54, -4.765], [-3.151, 1.815, -4.76], [-7.864, 4.54, -2.798], [-9.436, 1.816, -2.798], [-4.718, 4.54, -2.798], [-6.291, 1.816, -2.798], [-1.573, 4.54, -2.798], [-3.145, 1.816, -2.798], [-6.291, 5.448, -2.226], [-7.864, 2.724, -2.226], [-3.145, 5.448, -2.226], [-4.718, 2.724, -2.226], [0.0, 0.0, -2.226], [-1.573, 2.724, -2.226], [-6.291, 5.448, -0.334], [-7.864, 2.724, -0.334], [-3.145, 5.448, -0.334], [-4.718, 2.724, -0.334], [0.0, 0.0, -0.334], [-1.573, 2.724, -0.334], [-7.864, 4.54, 0.334], [-9.436, 1.816, 0.334], [-4.718, 4.54, 0.334], [-6.291, 1.816, 0.334], [-1.573, 4.54, 0.334], [-3.145, 1.816, 0.334], [-7.864, 4.54, 2.3], [-9.436, 1.816, 2.3], [-4.718, 4.54, 2.3], [-6.291, 1.816, 2.3], [-1.573, 4.54, 2.3], [-3.145, 1.816, 2.3], [-6.291, 5.448, 2.872], [-7.864, 2.724, 2.872], [-3.145, 5.448, 2.872], [-4.718, 2.724, 2.872], [0.0, 0.0, 2.872], [-1.573, 2.724, 2.872], [-6.295, 5.455, 4.761], [-7.861, 2.731, 4.765], [-3.139, 5.454, 4.77], [-4.718, 2.726, 4.762], [0.011, 0.006, 4.765], [-1.562, 2.726, 4.77], [-7.859, 4.541, 5.446], [-9.422, 1.816, 5.443], [-4.725, 4.547, 5.416], [-6.294, 1.821, 5.433], [-1.556, 4.546, 5.425], [-3.142, 1.829, 5.426], [-4.726, 4.554, 7.366], [-6.293, 1.83, 7.388], [-1.546, 4.549, 7.386], [-7.853, 4.544, 7.406], [-9.412, 1.817, 7.41], [-3.138, 1.841, 7.396], [-3.142, 5.442, 7.901], [-1.538, 2.736, 7.953], [-4.741, 2.751, 7.952], [-6.29, 0.022, 7.987], [-9.408, 0.004, 8.01], [-7.846, 2.738, 8.019], [-3.151, 5.445, 9.767], [-1.511, 2.746, 9.852], [-4.753, 2.765, 9.852], [-6.291, 0.042, 9.866], [-9.391, 5.44, 9.917], [-7.83, 2.752, 9.923], [-3.178, 1.814, 10.294], [-1.566, 4.592, 10.546], [-4.719, 4.621, 10.574], [-9.343, 1.79, 10.634], [-7.804, 4.564, 10.693], [-6.285, 1.82, 10.726], [-1.83, 2.383, 12.21], [-4.62, 3.165, 12.632], [-2.55, 5.072, 12.749], [-5.174, 0.485, 12.944], [-7.834, 1.374, 12.935], [-7.212, 4.03, 13.112], [-3.363, 1.5, 13.362], [-0.349, 3.912, 13.874], [-0.786, 1.089, 14.29], [-4.727, 4.318, 14.443], [-8.294, 5.326, 14.394], [-2.888, 3.048, 14.778], [-5.727, 2.495, 15.063], [-3.421, 0.373, 15.212], [-0.768, 2.718, 15.566], [-6.252, 5.304, 15.528], [-8.236, 3.501, 16.025], [-8.633, 0.854, 16.363], [-1.267, 4.516, 16.725], [-6.766, 1.79, 16.757], [-1.86, 1.826, 17.164], [-4.179, 3.978, 17.098], [-4.708, 1.316, 17.52], [-2.908, 5.509, 17.614], [-8.504, 4.681, 17.839], [-6.567, 3.355, 18.156], [-7.124, 0.636, 18.584], [-9.178, 2.816, 18.641], [-4.498, 2.863, 18.961], [-0.41, 0.14, 19.23], [-2.497, 3.798, 19.253], [-3.007, 1.16, 19.593], [-5.002, 4.785, 19.962], [-1.061, 2.092, 20.093], [-5.708, 2.124, 20.627], [-7.667, 4.261, 20.686], [-8.329, 1.533, 21.128], [-6.384, 0.24, 21.428], [-2.808, 4.968, 21.031], [-0.732, 3.664, 21.454]]}}], "notes_on_the_results": {"notes": ["the search could add or remove atoms at the chemical potentials given, as if from a reservoir, and the interface energy includes what that gained; had the two crystals been their only source, with pure elements left over or the alloy's proportions shifted, the same cells would give 1.35 J/m², or less if those elements reacted in turn"]}, "run_times": ["structure search with the learned potential PET-MAD, 4 runs (163 to 180 atoms): 553 to 954 s each on 16 vCPUs (AMD EPYC, Intel Xeon).", "r²SCAN relaxation in our DFT code, 4 runs (163 to 180 atoms): 474 to 718 s each on 16 vCPUs (Intel Xeon).", "r²SCAN single point in our DFT code (163 atoms): 926 s on 16 vCPUs (AMD EPYC).", "r²SCAN single point in our DFT code, 3 runs (163 to 180 atoms): 222 to 356 s each on 16 vCPUs (AMD EPYC)."]}